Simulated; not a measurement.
{"formula": "KCaInSe3", "space_group": "Cmcm", "property": "Bader charges", "method": {"name": "r²SCAN+rVV10, with Bader's analysis of the density", "program": "our DFT code", "known_error": "In our tests on over 100 crystals, our DFT code's and VASP's mean charges of an element differed by 0.01 e in the median, and by about 0.3 e at most, in perchlorates, where our DFT code's match a calculation with all the electrons."}, "notes": ["A Bader charge is not an oxidation state: in a salt it's usually smaller, and in an alloy it also counts how the atoms share the space.", "Our own script averages the atoms' charges, and gives any maximum of the density on a bond between two like atoms of a non-metal or metalloid to those atoms.", "The remaining notes are on the crystal's structure and ground state.", "The gap in r²SCAN+rVV10 is typically 20 to 30% too narrow, by our tests."], "values": {"mean_charges_e": {"K": 0.83, "Ca": 1.5, "In": 1.01, "Se": -1.11}, "mean_basin_volumes_Å3": {"K": 22.6, "Ca": 13.9, "In": 19.9, "Se": 40.5}}, "structure": {"cell": {"a": 4.235, "b": 14.697, "c": 11.434}, "sites": [["K", "4c", 0, 0.252, 0.25], ["Ca", "4a", 0, 0, 0], ["In", "4c", 0, 0.5393, 0.25], ["Se", "4c", 0, 0.9282, 0.25], ["Se", "8f", 0, 0.3678, 0.564]], "relaxed_in": "r²SCAN+rVV10", "starting_structure": "a calculated one from the Alexandria database"}, "ground_state": {"method": "r²SCAN+rVV10", "program": "our DFT code", "energy_above_hull_meV_per_atom": 62, "magnetic_order": "none"}, "run_times": {"this_property": ["Our DFT code, r²SCAN+rVV10 single point with Bader charges (12 atoms, 120 k-points): 46 s on 4 vCPUs (Intel Xeon)."]}}